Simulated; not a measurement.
{"formula": "C12H17ClO3", "space_group": "P-1", "property": "refractive index and optical absorption", "method": {"name": "r²SCAN+rVV10 by independent particles, moved to HSE06's gap, without excitons, local fields, phonons or spin–orbit coupling", "program": "dft", "known_error": "In our tests on three crystals of molecules or rare-gas atoms the refractive index was 6 to 9% too high, partly because their relaxed cells are denser than the measured ones."}, "notes": ["The onsets rest on HSE06's gap, which is too narrow in such crystals, and leave out excitons, which lower a real edge and so take back much of that error, or reverse it. In our two tests, that gap lay 0.3 and 0.4 eV above the measured edge of absorption.", "Coordinates of k are in the reciprocal axes of the conventional cell.", "The remaining notes are on the crystal's structure and ground state.", "In a crystal of molecules, the gap in r²SCAN+rVV10 was typically 35 to 45% narrower than by G₀W₀ in our tests."], "values": {"refractive_index_at_long_wavelengths": 1.63, "electronic_permittivity": 2.67, "refractive_index_at_589_nm": 1.65, "refractive_index_at_589_nm_by_polarisation": {"at 41° from a": 1.62, "at 22° from b": 1.65, "at 36° from c": 1.68}, "birefringence_at_long_wavelengths": 0.058, "birefringence_at_589_nm": 0.061, "abbe_number": 60, "onset_of_direct_absorption_at_1_per_μm_eV": 5.28, "onset_above_band_gap_eV": 0.05, "onset_of_direct_absorption_at_10_per_μm_eV": 7.14, "direct_absorption_at_589_nm_per_μm": 0, "efficiency_of_an_ideal_solar_cell_0.5_μm_thick_by_direct_absorption_percent": 0.0}, "structure": {"cell": {"a": 7.285, "b": 8.315, "c": 10.743, "alpha": 112.79, "beta": 89.68, "gamma": 110.12}, "sites": [["C", "2i", 0.0496, 0.1481, 0.1965], ["C", "2i", 0.085, 0.8472, 0.1632], ["C", "2i", 0.1228, 0.2269, 0.8043], ["C", "2i", 0.1335, 0.2092, 0.6586], ["C", "2i", 0.1438, 0.908, 0.7482], ["C", "2i", 0.1842, 0.0609, 0.228], ["C", "2i", 0.2175, 0.4397, 0.8936], ["C", "2i", 0.2573, 0.1255, 0.8202], ["C", "2i", 0.2754, 0.8083, 0.7653], ["C", "2i", 0.3062, 0.6668, 0.6385], ["C", "2i", 0.3274, 0.1887, 0.6181], ["C", "2i", 0.4272, 0.182, 0.7401], ["H", "2i", 0.0249, 0.1136, 0.088], ["H", "2i", 0.0783, 0.7957, 0.0523], ["H", "2i", 0.1066, 0.8688, 0.6391], ["H", "2i", 0.1217, 0.5074, 0.8763], ["H", "2i", 0.1743, 0.7852, 0.1967], ["H", "2i", 0.1655, 0.5479, 0.5935], ["H", "2i", 0.2171, 0.1135, 0.339], ["H", "2i", 0.2299, 0.4612, 1.0005], ["H", "2i", 0.2908, 0.0593, 0.5252], ["H", "2i", 0.3226, 0.1044, 0.1886], ["H", "2i", 0.3447, 0.7252, 0.5623], ["H", "2i", 0.3645, 0.5074, 0.8732], ["H", "2i", 0.3814, 0.1052, 0.9707], ["H", "2i", 0.4187, 0.6186, 0.66], ["H", "2i", 0.4145, 0.3048, 0.5923], ["H", "2i", 0.466, 0.68, 0.1934], ["H", "2i", 0.5051, 0.0846, 0.7098], ["O", "2i", 0.01, 0.2153, 0.5872], ["O", "2i", 0.3184, 0.1858, 0.96], ["O", "2i", 0.3527, 0.8456, 0.8787], ["Cl", "2i", 0.1728, 0.4037, 0.2725]], "relaxed_in": "r²SCAN+rVV10", "starting_structure": "a measured one from the Crystallography Open Database"}, "ground_state": {"method": "r²SCAN+rVV10", "program": "dft", "energy_above_hull_meV_per_atom": 150, "magnetic_order": "none"}, "notes_on_the_results": {"notes": ["Every transition is moved up by 1.30 eV, which makes the least direct gap 5.24 eV, as in HSE06. That is also its band gap, to within 0.02 eV.", "The transition across r²SCAN+rVV10's least direct gap, at a point near k = (−0.27, 0.4, 0.17), is forbidden or nearly so: its Kane energy 2|p|²/m is under 0.01 eV. The first transition at that point whose mean Kane energy is 1 eV or more lies 2.82 eV higher.", "Some polarisation reaches 1 per μm at 5.26 eV, and at 5.54 eV all of them do, a spread of 0.29 eV. The first polarisation lies at 38° from a and the last at 31° from c, 29° apart. In between, the strongest absorption falls back to 0.17 per μm, at 5.46 eV.", "Up to 12 eV, the mean ε₂, smoothed by 0.1 eV, has peaks of 0.67 at 7.4 eV, 2.2 at 8.6 eV and 2.5 at 10.6 eV.", "The remaining notes are on the crystal's structure and ground state.", "Its volume ends 6% smaller than in the measured structure from which it began. The calculation leaves out thermal and zero-point expansion."]}, "run_times": {"this_property": ["HSE06 single point with band energies (66 atoms, 12 k-points, bands at 9 k-points): 46 s on 16 vCPUs (Intel Xeon).", "r²SCAN+rVV10 single point with independent-particle optics (66 atoms, 48 k-points, 235 bands, k·p interpolation between the k-points): 97 s on 16 vCPUs (Intel Xeon).", "r²SCAN+rVV10 single point with independent-particle optics (66 atoms, 48 k-points, 1 k-point for the optics, 95 empty bands): 57 s on 16 vCPUs (Intel Xeon).", "Together these used 53 vCPU-minutes."]}}